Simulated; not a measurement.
{"formula": "BaCa(SO4)2", "space_group": "P-3m1", "property": "effective masses", "method": {"name": "r²SCAN without spin–orbit coupling or phonons, as the bare bands' conductivity masses, averaged over each edge's carriers at 300 K", "program": "The DFT code and BoltzTraP2 26.3.1", "known_error": "In our tests against HSE06 with spin–orbit coupling, r²SCAN's mean masses were 8% off for the electrons of 12 semiconductors and 13% off for the holes of nine, which were mostly too light."}, "notes": ["A carrier's mass is the harmonic mean over directions.", "The distance to the next band is the least at one k-point, among the states within 0.1 eV of the edge.", "Values are capped at 50 mₑ. A heavier mass is only rough, and the interpolation's noise can make it far too light.", "The remaining notes are on the crystal's structure and ground state.", "The gap in r²SCAN is typically 20 to 30% too narrow, by our tests."], "values": {"electron_mass_mₑ": 0.69, "electron_density_of_states_mass_mₑ": 0.68, "effective_density_of_conduction_states_at_300_K_per_cm3": 1.4e+19, "conduction_bottom_at": "Γ", "distance_to_the_next_conduction_band_eV": 0.85, "hole_mass_mₑ": 2.9, "hole_masses_by_direction_mₑ": {"in the ab plane": 1.9, "along c": "over 50"}, "hole_density_of_states_mass_mₑ": 4.8, "effective_density_of_valence_states_at_300_K_per_cm3": 2.6e+20, "valence_top_at": "Γ", "distance_to_the_next_valence_band_eV": 0.04}, "structure": {"cell": {"a": 5.333, "c": 7.754}, "sites": [["Ba", "1a", 0, 0, 0], ["Ca", "1b", 0, 0, 0.5], ["S", "2d", "1/3", "2/3", 0.2331], ["O", "2d", "1/3", "2/3", 0.0427], ["O", "6i", 0.1823, 0.8177, 0.2961]], "relaxed_in": "r²SCAN", "starting_structure": "a calculated one from the Alexandria database"}, "ground_state": {"method": "r²SCAN", "program": "dft", "energy_above_hull_meV_per_atom": 37, "magnetic_order": "none"}, "notes_on_the_results": {"notes": ["Holes, whose edge lies at Γ: 1.93 mₑ in the ab plane and 150 along c, with a harmonic mean of 2.88. Their density-of-states mass, with all bands and valleys, is 4.76 mₑ. At the edge's own wavevector, the next band lies 0.05 eV lower. Among the states within 0.1 eV of the edge, that vertical distance falls to about 0.04 eV."]}, "run_times": {"this_property": ["r²SCAN single point with band energies, 2 runs (12 atoms, 75 k-points): 12 s (bands at 38 k-points) and 18 s (bands at 81 k-points) on 4 vCPUs (AMD EPYC).", "r²SCAN single point with band energies, 3 runs (12 atoms, 75 k-points): from 8 s (bands at 320 k-points) to 11 s (bands at 110 k-points) on 16 vCPUs (AMD EPYC), summing to 29 s.", "BoltzTraP2, band interpolation and Boltzmann transport (12 atoms, 5 bands, 205 irreducible k-points): 6 s on 4 vCPUs (AMD EPYC).", "Together these used 10 vCPU-minutes."]}}